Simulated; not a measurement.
{"formula": "Cu3Sn", "space_group": "Pmmn", "property": "phonon-limited electrical resistivity", "method": {"name": "Harmonic phonons and their coupling to the electrons by linear response in r²SCAN, without spin–orbit coupling, and then the Boltzmann equation, whose result our own script scales to the converged plasma energy", "program": "dft", "known_error": "In our tests it gave 0.35 to 1.6 times the measured resistivities of 37 compounds, and typically 0.85 times."}, "notes": ["The mesh of phonons stands for a supercell 13 Å wide. The electrons' smearing of 0.4 eV, with which the phonons were calculated, can hide a weak charge-density wave. For the sums over the Fermi surface, the phonons and their coupling were interpolated onto a much denser mesh.", "The resistivity that is given without an axis is the inverse of the conductivity's mean over directions, the mean free path is a mean too, and the plasma energy a root mean square.", "In our tests on 20 superconductors, λ in r²SCAN was typically 1.5 times the value inferred from experiment.", "The remaining notes are on the crystal's structure and ground state.", "r²SCAN puts grey tin, the reference for Sn, about 0.1 eV per atom too far below white tin, the metal (against the real difference in Mehl et al., arXiv:2010.07168). So a metal's formation energy can be about 0.1 eV too high for each Sn atom, as our fit to measured intermetallics also finds, with a wide scatter. That changes its energy above the hull only where elemental Sn is a competing phase."], "caution": "The crystal's structure or ground state is in some doubt; see the notes after the results.", "structure": {"origin_choice": 2, "cell": {"a": 4.288, "b": 5.46, "c": 4.792}, "sites": [["Cu", "2a", 0.25, 0.25, 0.201], ["Cu", "4e", 0.25, 0.503, 0.6553], ["Sn", "2b", 0.25, 0.75, 0.1578]], "relaxed_in": "r²SCAN", "starting_structure": "a calculated one from the Materials Project"}, "values": {"resistivity_300K_microohm_cm": 6.2, "resistivity_by_axis_300K_microohm_cm": {"a": 5.5, "b": 6.3, "c": 7.1}, "resistivity_rise_300K_percent_per_K": 0.35, "resistivity_77K_microohm_cm": 1.2, "resistivity_of_8nm_wire_along_best_of_three_axes_300K_microohm_cm": 16, "current_weighted_mean_free_path_300K_nm": 16, "drude_lifetime_300K_fs": 14, "electronic_thermal_conductivity_by_wiedemann_franz_300K_W_per_m_K": 120, "plasma_energy_eV": 7.5, "plasma_energy_by_axis_eV": {"a": 7.7, "b": 7.5, "c": 7.3}, "root_mean_square_fermi_speed_1e6_m_per_s": 1.1, "states_of_both_spins_at_fermi_level_per_eV_per_atom": 0.25, "electron_phonon_coupling_lambda": 0.28, "transport_electron_phonon_coupling": 0.3, "phonon_energy_below_which_half_of_the_transport_coupling_lies_meV": 13, "phonon_energy_below_which_half_of_the_resistivity_at_77K_lies_meV": 11}, "measured": ["Measured on Cu3Sn (phase not stated): resistivity 8.9 μΩ cm.", "Measured on Cu3Sn (phase not stated): resistivity 8.93 μΩ cm (298 K).", "Measured on Cu3Sn (Cmcm): resistivity 8.93 μΩ cm (polycrystal, 295 K, van der Pauw).", "Measured on Cu3Sn (ε, orthorhombic, Cmcm): resistivity 8.8 μΩ cm."], "ground_state": {"method": "r²SCAN", "program": "dft", "energy_above_hull_meV_per_atom": 32, "magnetic_order": "none"}, "notes_on_the_results": {"notes": ["In μΩ cm, the resistivity is 1207 times the transport coupling, λ_tr, over the square of the plasma energy in eV, times 0.97 for how fully 300 K excites the phonons, and times 0.99 for the rest: the current favours the states that scatter least, and the bands change within kT of the Fermi level. The rise with temperature and the value at 77 K are by Ziman's formula, which at 77 K lay 10 to 80% above the full Boltzmann equation in our tests.", "The wire is a square one along a, the best of three directions at right angles, whose walls scatter every electron diffusely. Wires in other directions may differ: in our two tests on cubic metals, they gave up to 7% more in NiAl, and about twice as much in ReO₃.", "The mean free path isn't scaled to the converged plasma energy, and its convergence with the mesh for the Fermi surface wasn't checked. With an eighth of the points on the mesh for the Fermi surface, the resistivity comes out 4% lower, and changes by up to 5% along single directions, and the wire's differs by under 1%. That is usually mostly the coarser mesh's own error, and no error bar. The full mesh's density of states is within 3% of the converged one. The phonons' own mesh wasn't refined. The phonons were calculated directly at none of the wavevectors that would double the primitive cell, so an instability there could be missed.", "The remaining notes are on the crystal's structure and ground state.", "Another structure of this formula, one from the Materials Project in space group P6_3/mmc, lies 5 meV per atom below the crystal."]}, "run_times": {"this_property": ["r²SCAN single point, 2 runs (8 atoms): 4 s (96 k-points) and 11 s (784 k-points) on 4 vCPUs.", "r²SCAN relaxation (8 atoms, 336 k-points, 5 steps): 4 s on 16 vCPUs (AMD EPYC 9R45).", "r²SCAN DFPT electron–phonon coupling with its ground state, Boltzmann resistivity and Eliashberg equations (8 atoms, 9×9×9 k-mesh, 3×3×3 q-mesh, 20×20×20 fine k- and q-mesh): 7.5 h on 60 vCPUs (Intel Xeon).", "Together these used 451 vCPU-hours."]}}